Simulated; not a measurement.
{"formula": "CaRuN3", "space_group": "P2/m", "property": "magnetic ground state among collinear orders", "method": {"name": "r²SCAN", "program": "dft", "known_error": "On metals with no moment on V to Ni or in an f shell in our tests, it told rightly whether a magnet has a net moment or is an antiferromagnet in 4 of 7, gave moments to 7 of 18 that have no magnetic order, and made weak magnets' moments several times too large. Its competing phases and elements may have used any of our builds. Put on one zero, their energies agreed within 0.13 meV per atom in nine of ten, but about one magnetic run in fifty ended in another state."}, "structure": {"cell": {"a": 5.562, "b": 3.322, "c": 7.259, "beta": 108.75}, "sites": [["Ca", "2m", 0.1835, 0, 0.8144], ["Ru", "2n", 0.3202, 0.5, 0.1925], ["N", "1b", 0, 0.5, 0], ["N", "1e", 0.5, 0.5, 0], ["N", "2n", 0.2438, 0.5, 0.4215], ["N", "2n", 0.295, 0.5, 0.5953]], "relaxed_in": "r²SCAN", "starting_structure": "a calculated one from the Alexandria database"}, "values": {"magnetic_order": "none", "kind_of_order_is_decided_in_this_method": true, "net_moment_μB_per_formula_unit": 0.0}, "ground_state": {"method": "r²SCAN", "program": "dft", "energy_above_hull_meV_per_atom": 58}, "notes_on_the_results": {"notes": ["No lower state came from starting with parallel or opposed spins."]}}